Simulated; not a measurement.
{"formula": "ZnAlAsS", "space_group": "R3m", "property": "point defect", "of": {"defect": "In on Zn's site"}, "method": {"name": "HSE06 supercell at one k-point, with the atoms held where r²SCAN left them after a search in PBEsol, and corrected for its size", "program": "VASP 6.6.1, with our DFT code for the band gap and the permittivities, and pydefect 0.10.1 for the correction", "known_error": "Twenty donors' levels were 0.13 eV from measured ones on average, but the eight deeper than 0.1 eV were 0.3 off and the worst 1.2."}, "notes": ["Charges from +1 to −1 were calculated, in a supercell of 48 atoms whose images lie 10.4 Å apart. There, at one mean-value k-point, away from Γ, VASP relaxed eleven defect structures with PBEsol, and then, with r²SCAN, the best at each charge that the defect held. A relaxation stops, often at its first step in the second functional, once it is predicted to gain under 4 meV more in the first or 8 meV in the second, and that gain is counted. One that runs out of steps may have up to 50 meV left. The size correction (after Kumagai and Oba) uses a static permittivity of 9.5 to 9.9 by axis.", "Only the nearest neighbours are listed, so longer bonds may be left out.", "The remaining notes are on the crystal's structure and ground state.", "The gap in r²SCAN is typically 20 to 30% too narrow, by our tests."], "caution": "Some of these results are doubtful; see the notes after them.", "values": {"host_band_gap_eV": 2.27, "stable_charges": null, "transition_levels": [{"charges": "+1/-1", "above_valence_band_eV": null, "below_conduction_band_eV": null}]}, "structure": {"cell": {"a": 3.932, "c": 19.068}, "sites": [["Zn", "3a", 0, 0, 0], ["Al", "3a", 0, 0, 0.4972], ["As", "3a", 0, 0, 0.8733], ["S", "3a", 0, 0, 0.3762]], "relaxed_in": "r²SCAN", "starting_structure": "a calculated one from the Alexandria database"}, "ground_state": {"method": "r²SCAN", "program": "our DFT code", "energy_above_hull_meV_per_atom": 3, "magnetic_order": "none"}, "notes_on_the_results": {"notes": ["VASP then ran HSE06 on four of the defect's structures and on the perfect cell, with the atoms held. Those are the states that were stable in r²SCAN or might become so, and the hybrid hasn't tested any other charge. The valence-band top is the perfect cell's highest level, moved by r²SCAN's step from its k-point to the true top, and the gap of 2.3 eV is HSE06's by our DFT code.", "As the Fermi level rises through the gap, the defect's charge seems to go from +1 to −1. (+1/−1) isn't settled: at a charge of 0, the study in r²SCAN, with self-interaction taken out, traps its electron, and the hybrid binds it less than that study does, and by under 0.6 eV if at all, on a structure from that study. Whatever that state's energy, the charges +1 and −1 cross 1.94 eV above the valence-band top and 0.33 eV below the conduction-band bottom, so the donor level is at least that deep. The charge of −1 may not be stable at all, since the state at a charge of 0 may lie lower.", "Counting from the valence-band top, the study from r²SCAN's energies, in the same gap, has (+1/0) at 1.69 eV; (0/−1) unsettled at 2.04 eV. That study's energy at a charge of 0 isn't plain r²SCAN's, whose self-interaction tends to spread a carrier. The trapped electron's energy is taken from its orbital, as calculated in the same structure without that carrier. Not all of that study's levels are settled.", "At a charge of +1, it has 3 S at 2.52 Å and 1 As at 2.54 Å, where Zn had 3 S at 2.41 Å and 1 As at 2.42 Å. At a charge of −1, it has 3 S at 2.77 to 2.80 Å, 1 As at 2.90 Å and 3 Al at 3.33 Å, where Zn had 3 S at 2.41 Å and 1 As at 2.42 Å, and lies 0.7 Å off the site.", "With self-interaction taken out, the study in r²SCAN traps an electron 0.58 eV from the conduction-band bottom, at a charge of 0. Methods can differ by half an eV or more on such a carrier, even on one structure.", "These further numbers aren't settled. A state at a charge of 0 isn't counted, since a carrier is bound less than in r²SCAN with its self-interaction taken out. If it is counted, then by HSE06's own states, at +1, 0 and −1, the metastable (+1/0) lies 0.29 eV below the conduction-band bottom."]}, "run_times": {"this_property": ["Our DFT code, r²SCAN single point (4 atoms, 108 k-points): 5 s on 4 vCPUs (AMD EPYC).", "Our DFT code, HSE06 single point (4 atoms, 108 k-points): 8 s on 16 vCPUs (AMD EPYC).", "Our DFT code, r²SCAN single point with band energies (4 atoms, 256 k-points, bands at 4 k-points): 6 s on 4 vCPUs (AMD EPYC).", "Our DFT code, r²SCAN DFPT Γ-point phonons, permittivity and Born charges with their ground state (4 atoms, 196 k-points, further k-points of its own for the field's response): 27 s on 4 vCPUs (AMD EPYC).", "pydefect, finite-size charge corrections, 18 runs: 2 to 4 s each on 4 vCPUs, summing to 43 s.", "Its runs, timed or not, include those on the perfect crystal, and the semilocal search for the defect's structures."]}}